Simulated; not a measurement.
{"formula": "RuAsTe", "space_group": "P2_1/c", "property": "band gap", "method": {"name": "HSE06, without phonons or spin–orbit coupling, but for the values that name the coupling", "program": "dft", "known_error": "In our tests on 13 compounds of Ru, Rh or Os without moments, to which it gave under 2.3 eV, HSE06's gap was always wider than the measured one, by 0.35 eV on average."}, "notes": ["The change that spin–orbit coupling makes to the gap is from HSE06 made self-consistent with it.", "Coordinates of k are in the reciprocal axes of the conventional cell.", "The remaining notes are on the crystal's structure and ground state.", "A crystal with this formula and space group has been made, but this one began from another, predicted structure, and needn't have the same arrangement of atoms."], "values": {"band_gap_eV": 0.74, "gap_type": "indirect", "valence_top_at": "zone-boundary point k = (0.5, 0, 0)", "conduction_bottom_at": "Γ", "least_direct_gap_eV": 1.15, "least_direct_gap_at": "zone-boundary point k = (0.5, 0, 0)", "band_gap_with_spin_orbit_eV": 0.73, "least_direct_gap_with_spin_orbit_eV": 1.14}, "structure": {"cell": {"a": 6.357, "b": 6.332, "c": 6.471, "beta": 113.44}, "sites": [["Ru", "4e", 0.2361, 0.0077, 0.2115], ["As", "4e", 0.3585, 0.1365, 0.6153], ["Te", "4e", 0.1629, 0.6283, 0.3144]], "relaxed_in": "r²SCAN", "starting_structure": "a guess, made by putting other elements into a known structure and scaling its cell"}, "ground_state": {"method": "r²SCAN", "program": "dft", "energy_above_hull_meV_per_atom": 136, "band_gap_eV": 0.31, "band_gap_with_spin_orbit_eV": 0.32, "magnetic_order": "none"}, "notes_on_the_results": {"notes": ["The remaining notes are on the crystal's structure and ground state.", "The crystal lies 136 meV per atom above another structure of this formula, one from the Materials Project in space group P2_1/c too but with its atoms arranged differently."]}, "run_times": {"this_property": ["HSE06 single point with band energies, 2 runs (12 atoms): 12 s (20 k-points, bands at 1 k-point) and 36 s (72 k-points, bands at 4 k-points) on 16 vCPUs (AMD EPYC).", "HSE06 single point (12 atoms, 72 k-points): 37 s on 16 vCPUs (AMD EPYC).", "HSE06+SOC single point with band energies (12 atoms, 20 k-points, bands at 1 k-point): 55 s on 32 vCPUs (AMD EPYC).", "Together these used 52 vCPU-minutes."]}}